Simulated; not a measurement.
{"formula": "Ni4Rh4Cu", "space_group": "I4/mmm", "property": "orbital make-up of the electronic states", "method": {"name": "r²SCAN, with Löwdin's projections of the states", "program": "our DFT code", "known_error": "In our tests on 61 crystals, our DFT code and VASP agreed within 0.05 eV on a centre and 1 point on a share nine times in ten, but another choice of orbitals often changes a share by 10 to 60% of itself, and typically moves a centre by 0.1 eV, or by 0.3 for an early metal's d and 0.7 for a metal's p."}, "notes": ["Our DFT code projects the states on free atoms' orbitals, made orthogonal by Löwdin's method, and our own script averages over energy, so counts and shares are approximate.", "A shell's centre is the mean energy of the middle 80% of its filled states, over all its element's atoms, and its marks are the means around their 10% and 90% points. Its count includes its share of the bonds, so a formally empty shell has one too.", "Energies are from the Fermi level, and states are counted down to −12 eV. A shell may have gaps between its marks, so its centre is a mean and needn't be a level. Weight in a distant band can pull a mark far out, and the centre too.", "Densities of states are of both spins, and are converged to about 5%, except beside narrow peaks and in dips. Those at the Fermi level are averaged over about 0.1 eV, so beside a steep edge they take in its tail.", "The rest of the states lies in shells that aren't named, such as most elements' outer s, or in no orbital, as between the atoms. Most metals' empty p shells aren't projected on, so their neighbours' counts and shares take in part of that weight.", "The remaining notes are on the crystal's structure and ground state.", "r²SCAN can give a metal moments that are too large, or that the real one lacks, and can choose the wrong order."], "caution": "The crystal's structure or ground state is in some doubt; see the notes after the results.", "structure": {"cell": {"a": 7.82, "c": 3.632}, "sites": [["Ni", "8i", 0.3402, 0, 0], ["Rh", "8h", 0.3319, 0.3319, 0], ["Cu", "2a", 0, 0, 0]], "relaxed_in": "r²SCAN", "starting_structure": "a calculated one from the Alexandria database"}, "values": {"filled_shells": {"Ni 3d": {"electrons_per_atom": 8.7, "centre_eV": -2.17, "lower_mark_eV": -4.2, "upper_mark_eV": -0.7}, "Rh 4d": {"electrons_per_atom": 8.3, "centre_eV": -3.06, "lower_mark_eV": -5.3, "upper_mark_eV": -0.7}, "Cu 3d": {"electrons_per_atom": 9.7, "centre_eV": -2.9, "lower_mark_eV": -4.6, "upper_mark_eV": -1.4}}, "states_at_the_fermi_level_per_eV_per_atom": 1.0, "mean_states_per_eV_per_atom_in_ranges_from_the_fermi_level": {"−1.5 to 0 eV": 1.59, "−0.3 to 0 eV": 0.99, "0 to 0.3 eV": 0.82, "0 to 1.5 eV": 0.76}, "shares_at_the_fermi_level_percent": {"Ni 3d": 46, "Rh 4d": 43, "Cu 3d": 4, "the rest": 7}, "states_at_the_fermi_level_per_eV_per_atom_of_its_element": {"Ni 3d": 1.04, "Rh 4d": 0.97, "Cu 3d": 0.31}}, "ground_state": {"method": "r²SCAN", "program": "our DFT code", "energy_above_hull_meV_per_atom": 35, "magnetic_order": "ferromagnetic"}, "notes_on_the_results": {"notes": ["Within 1.5 eV of the Fermi level the density of states, per eV and atom and averaged over about 0.1 eV, is highest (2.06) at the lower end of that range. Within 1.5 eV of the Fermi level it is lowest (0.28) at the upper end of that range.", "The remaining notes are on the crystal's structure and ground state.", "The ground state leaves out spin–orbit coupling, which is strong on Rh, and can change or remove the moments, and with them the order and any gap."]}, "run_times": {"this_property": ["Our DFT code, r²SCAN single point with density of states (9 atoms, 11×11×11 k-mesh, 20×20×20 k-mesh for the density of states, spin-polarised): 83 s on 16 vCPUs (AMD EPYC)."]}}